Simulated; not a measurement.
{"formula": "SrCaHgAs2", "space_group": "Cmc2_1", "property": "orbital make-up of the electronic states", "method": {"name": "r²SCAN+rVV10, with Löwdin's projections of the states", "program": "our DFT code", "known_error": "In our tests on 61 crystals, our DFT code and VASP agreed within 0.05 eV on a centre and 1 point on a share nine times in ten, but another choice of orbitals often changes a share by 10 to 60% of itself, and typically moves a centre by 0.1 eV, or by 0.3 for an early metal's d and 0.7 for a metal's p."}, "notes": ["Our DFT code projects the states on free atoms' orbitals, made orthogonal by Löwdin's method, and our own script averages over energy, so counts and shares are approximate.", "A shell's centre is the mean energy of the middle 80% of its filled states, over all its element's atoms, and its marks are the means around their 10% and 90% points. Its count includes its share of the bonds, so a formally empty shell has one too.", "Energies are from the valence-band top, and states are counted down to −17 eV. A shell may have gaps between its marks, so its centre is a mean and needn't be a level. Weight in a distant band can pull a mark far out, and the centre too.", "The shares of the highest filled and the lowest empty state are means over any states that are degenerate with them. Those within 0.3 eV can differ, since a flatter band nearby can outweigh that state.", "The rest of the states lies in shells that aren't named, such as most elements' outer s, or in no orbital, as between the atoms. Most metals' empty p shells aren't projected on, so their neighbours' counts and shares take in part of that weight.", "The empty d shells of Sr and Ca are projected on for the shares, and not for the counts.", "The d shells of Sr and Ca are wide enough to take in part of the neighbours' states, so their weight in the filled states can be too high.", "These states are calculated without spin–orbit coupling, which would split Hg 5d.", "The remaining notes are on the crystal's structure and ground state.", "Without spin–orbit coupling, a narrow gap in r²SCAN+rVV10 of a compound of Sb, Te, Hg or Tl can be too wide as well as too narrow."], "values": {"filled_shells": {"Hg 5d": {"electrons_per_atom": 9.9, "centre_eV": -7.54, "lower_mark_eV": -8.0, "upper_mark_eV": -7.0}, "As 4s": {"electrons_per_atom": 1.8, "centre_eV": -10.51, "lower_mark_eV": -11.1, "upper_mark_eV": -6.8}, "As 4p": {"electrons_per_atom": 4.7, "centre_eV": -2.06, "lower_mark_eV": -4.7, "upper_mark_eV": -1.0}}, "shares_within_0.3_eV_of_the_valence_band_top_percent": {"As 4p": 83, "Ca 3d": 5, "Sr 4d": 5, "Hg 5d": 5, "the rest": 3}, "shares_within_0.3_eV_of_the_conduction_band_bottom_percent": {"As 4p": 30, "As 4s": 16, "Ca 3d": 10, "Sr 4d": 9, "Hg 5d": 1, "the rest": 33}, "shares_of_the_highest_filled_state_percent": {"As 4p": 89, "Hg 5d": 5, "Ca 3d": 2, "Sr 4d": 2, "the rest": 2}, "shares_of_the_lowest_empty_state_percent": {"As 4p": 24, "As 4s": 21, "Sr 4d": 8, "Ca 3d": 7, "Hg 5d": 1, "the rest": 38}}, "structure": {"cell": {"a": 4.364, "b": 17.185, "c": 6.976}, "sites": [["Sr", "4a", 0, 0.1973, 0], ["Ca", "4a", 0, 0.0257, 0.3217], ["Hg", "4a", 0, 0.3992, 0.1549], ["As", "4a", 0, 0.1745, 0.5261], ["As", "4a", 0, 0.4394, 0.5364]], "relaxed_in": "r²SCAN+rVV10", "starting_structure": "a calculated one from the Open Quantum Materials Database"}, "ground_state": {"method": "r²SCAN+rVV10", "program": "our DFT code", "energy_above_hull_meV_per_atom": 0, "magnetic_order": "none"}, "run_times": {"this_property": ["Our DFT code, r²SCAN+rVV10 single point with density of states, 2 runs (10 atoms, 245 k-points, 1,352-point k-mesh for the density of states): 1.9 to 2.2 min each on 16 vCPUs (Intel Xeon).", "Of these, the runs added for the analysis of the shells (methods run: r²SCAN+rVV10) used 30 vCPU-minutes.", "Of these, the runs added for the analysis of the band edges (methods run: r²SCAN+rVV10) used 36 vCPU-minutes.", "A calculation may also rest on runs that weren't added for it."]}}